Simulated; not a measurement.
{"formula": "ZnIn2Te3Se", "space_group": "P1", "property": "point defect", "of": {"defect": "Te on Se's site"}, "method": {"name": "DD-RSH-CAM supercell at one k-point, with the atoms held where r²SCAN+rVV10 left them after a search in PBEsol, and corrected for its size", "program": "VASP 6.6.1, with our DFT code for the band gap and the permittivities, and pydefect 0.10.1 for the correction"}, "notes": ["Charges from +2 to −2 were calculated, in a supercell of 49 atoms whose images lie 11.3 Å apart. There, at one mean-value k-point, away from Γ, VASP relaxed 15 defect structures with PBEsol, and then, with r²SCAN+rVV10, the best at each charge that the defect held. A relaxation stops, often at its first step in the second functional, once it is predicted to gain under 4 meV more in the first or 8 meV in the second, and that gain is counted. One that runs out of steps may have up to 50 meV left. The size correction (after Kumagai and Oba) uses a static permittivity of 11.1 to 11.8 by axis.", "An electron that might trap itself beside it wasn't sought. Only the nearest neighbours are listed, so longer bonds may be left out.", "The remaining notes are on the crystal's structure and ground state.", "The gap in r²SCAN+rVV10 is typically 20 to 30% too narrow, by our tests.", "With spin–orbit coupling a gap in r²SCAN+rVV10 is usually too narrow, so it needn't be nearer the real one than the gap without."], "structure": {"cell": {"a": 6.047, "b": 6.06, "c": 7.409, "alpha": 65.96, "beta": 65.98, "gamma": 89.43}, "sites": [["Zn", "1a", 0, 0, 0], ["In", "1a", 0.2355, 0.7572, 0.4841], ["In", "1a", 0.4818, 0.5195, 0.9975], ["Te", "1a", 0.393, 0.3567, 0.7263], ["Te", "1a", 0.6425, 0.1416, 0.2621], ["Te", "1a", 0.8585, 0.9348, 0.7283], ["Se", "1a", 0.0877, 0.6283, 0.247]], "relaxed_in": "r²SCAN+rVV10", "starting_structure": "a calculated one from the Open Quantum Materials Database"}, "values": {"host_band_gap_eV": 1.89, "stable_charges": [0], "transition_levels": []}, "ground_state": {"method": "r²SCAN+rVV10", "program": "our DFT code", "energy_above_hull_meV_per_atom": 9, "magnetic_order": "none"}, "notes_on_the_results": {"notes": ["VASP then ran DD-RSH-CAM on one of the defect's structures and on the perfect cell, with the atoms held. Those are the states that were stable in r²SCAN or might become so, and the hybrid hasn't tested any other charge. The valence-band top is the perfect cell's highest level, moved by r²SCAN's step from its k-point to the true top, and the gap of 1.9 eV is DD-RSH-CAM's by our DFT code. These values leave out spin–orbit coupling, which narrows the ground state's gap by 0.21 eV. DD-RSH-CAM's share of exact exchange falls from 100% at short range to 12% at long range, which is the inverse of the crystal's electronic permittivity, and is half way between at 0.4 Å.", "The defect is neutral at every Fermi level, with no level found in the gap. No positive state was found to be stable in the gap. No negative state was found to be stable in the gap.", "Counting from the valence-band top, the study from r²SCAN+rVV10's energies, in HSE06's gap of 1.6 eV, has no level in the gap.", "At a charge of 0, it has 1 Zn at 2.63 Å and 2 In at 2.79 Å, where Se had 1 Zn at 2.47 Å and 2 In at 2.63 Å."], "on_the_method": {"known_error": "This sort of defect wasn't checked systematically, but donors' levels deeper than 0.1 eV were 0.4 eV from measured ones on average, and anion vacancies' 0.2 eV."}}, "run_times": {"this_property": ["Our DFT code, r²SCAN DFPT permittivity and Born charges with their ground state (7 atoms, 120 k-points, 448-point k-mesh for the density and further k-points of its own for the field's response): 2.9 min on 16 vCPUs (AMD EPYC).", "Our DFT code, RPA@r²SCAN dielectric matrix at one q-point with its ground state (7 atoms, 4 k-points, 928 empty bands, 150 eV screening cutoff): 23 s on 16 vCPUs (AMD EPYC).", "Our DFT code, DD-RSH-CAM single point (7 atoms, 100 k-points): 2.9 min on 32 vCPUs (Intel Xeon).", "Our DFT code, DD-RSH-CAM's screened stand-in single point with band energies (7 atoms, 100 k-points, bands at 3 k-points): 3.7 min on 32 vCPUs (Intel Xeon).", "Our DFT code, r²SCAN single point, 2 runs (7 atoms): 15 s (48 k-points) and 35 s (180 k-points) on 4 vCPUs (AMD EPYC).", "Our DFT code, r²SCAN single point with band energies (7 atoms, 48 k-points, bands at 196 k-points): 14 s on 16 vCPUs (AMD EPYC).", "Our DFT code, r²SCAN single point with band energies (7 atoms, 48 k-points, bands at 22 k-points): 16 s on 4 vCPUs (AMD EPYC).", "Our DFT code, HSE06 single point with band energies (7 atoms, 100 k-points, bands at 3 k-points): 2.4 min on 32 vCPUs (Intel Xeon).", "Our DFT code, r²SCAN single point with band energies (7 atoms, 100 k-points, bands at 4 k-points): 20 s on 4 vCPUs (Intel Xeon).", "Our DFT code, r²SCAN DFPT Γ-point phonons, permittivity and Born charges with their ground state (7 atoms, 120 k-points, 448-point k-mesh for the density and further k-points of its own for the field's response): 4.7 min on 16 vCPUs (Intel Xeon).", "pydefect, finite-size charge corrections, 12 runs: 2 s each on 4 vCPUs (Intel Xeon), summing to 24 s.", "Its runs, timed or not, include those on the perfect crystal, and the semilocal search for the defect's structures."]}}